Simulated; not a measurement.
{"formula": "Cd5SeS4", "space_group": "R3m", "property": "spin–orbit splittings at the band edges", "method": {"name": "r²SCAN with spin–orbit coupling", "program": "dft", "known_error": "In our tests on 11 semiconductors with no atom heavier than tellurium, r²SCAN's split-off energies were typically 5% under the measured ones (in Carrier and Wei, arXiv:cond-mat/0403409), while its gaps are usually too narrow, and its spin splittings have had only one test against measurement (Sakano et al., arXiv:1205.3005)."}, "notes": ["The bands, and so the gap, were made self-consistent with spin–orbit coupling, with no atom moved.", "The remaining notes are on the crystal's structure and ground state.", "The gap in r²SCAN+rVV10 is typically 20 to 30% too narrow, by our tests."], "values": {"r²SCAN_gap_without_the_coupling_eV": 1.21, "r²SCAN_gap_with_the_coupling_eV": 1.11, "valence_top_at": "Γ", "conduction_bottom_at": "Γ", "valence_spin_splitting_meV": 0, "valence_spin_splitting_coefficient_α_eV_Å": "under 0.05", "conduction_spin_splitting_meV": 0, "conduction_spin_splitting_coefficient_α_eV_Å": "under 0.05"}, "structure": {"cell": {"a": 4.171, "c": 51.133}, "sites": [["Cd", "3a", 0, 0, 0], ["Cd", "3a", 0, 0, 0.1965], ["Cd", "3a", 0, 0, 0.3987], ["Cd", "3a", 0, 0, 0.5955], ["Cd", "3a", 0, 0, 0.7976], ["Se", "3a", 0, 0, 0.6471], ["S", "3a", 0, 0, 0.0494], ["S", "3a", 0, 0, 0.2461], ["S", "3a", 0, 0, 0.4483], ["S", "3a", 0, 0, 0.8472]], "relaxed_in": "r²SCAN+rVV10", "starting_structure": "a calculated one from the Alexandria database"}, "ground_state": {"method": "r²SCAN+rVV10", "program": "dft", "energy_above_hull_meV_per_atom": 7, "magnetic_order": "none"}, "notes_on_the_results": {"notes": ["Without the coupling, neither edge is a threefold level that lies clear of the other bands, so no split-off energy is given.", "Spins at the valence edge: the band's two branches lie within 1 meV of each other. Near Γ they have no splitting that is linear in k, or one with a coefficient under 0.05 eV Å.", "Spins at the conduction edge: the band's two branches lie within 1 meV of each other. Near Γ they have no splitting that is linear in k, or one with a coefficient under 0.05 eV Å."]}, "run_times": {"this_property": ["r²SCAN single point, 2 runs (10 atoms): 5 s (49 k-points) and 12 s (196 k-points) on 4 vCPUs (Intel Xeon).", "r²SCAN single point with band energies, 2 runs (10 atoms, 49 k-points): 16 s (bands at 28 k-points) and 26 s (bands at 3 k-points) on 4 vCPUs (Intel Xeon).", "r²SCAN+SOC single point with band energies (10 atoms, 49 k-points, with a search for the band edges): 2.4 min on 16 vCPUs (Intel Xeon).", "Together these used 42 vCPU-minutes."]}}